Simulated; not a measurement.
{"formula": "RbAmO2", "space_group": "P6_3/mmc", "property": "relaxed structure and formation energy", "method": {"name": "r²SCAN", "program": "dft", "known_error": "On compounds of Pa to Cm in our tests, with or without rVV10, it missed over 50 measured formation enthalpies by 0.07 to 0.08 eV per atom and 147 volumes by 2.2% on average."}, "notes": ["DFT took every step of the relaxation. No distortion of lower symmetry was looked for, except any that an order of spins or orbitals brings, so the crystal may be unstable against one.", "The values with spin–orbit coupling rest on a further run, with no atom moved and the spins started along c. All the others leave it out. With Pa to Cm we haven't tested the coupling's effect on the formation energy against measurement, and it can differ much between functionals and between programs.", "The hull is built from a list of measured and predicted phases of these elements, in the same method. Most of those were relaxed by a learned potential and then loosely by DFT, which in a few left the potential's cell as it was.", "In our tests the cohesive energies of Th to Cm missed by up to 1 eV per atom.", "The density takes Am's mass number as 243.", "The formation energy is relative to bcc Rb, distorted double hcp Am (antiferromagnetic in r²SCAN, unlike the real metal) and O₂ molecules.", "Nearly all the compounds of Am from which the hull is built are copies of like elements' compounds, so a missing competing phase is likelier than usual.", "A partly filled 5f shell has several states in r²SCAN, and a calculation can end in one that is up to 0.1 eV per atom above the lowest, with another gap and another ranking of the magnetic orders. In our tests against measurement, r²SCAN bound trivalent americium too weakly, by about 0.8 eV for each Am atom, and tetravalent by 0.4. So it can make americium divalent where it really isn't.", "The moments on americium are the spins alone, without the orbital moment. In trivalent americium, the usual kind, the orbital moment cancels the spin, so americium may really have no moment.", "Americium has no stable isotope, so this crystal is radioactive.", "r²SCAN can give a metal moments that are too large, or that the real one lacks, and can choose the wrong order."], "caution": "Some of these results are doubtful; see the notes after them.", "values": {"formation_energy_eV_per_atom": -2.542, "energy_above_hull_meV_per_atom": 0, "cohesive_energy_eV_per_atom": 4.72, "band_gap_eV": 0.0, "states_at_fermi_level_per_eV_per_atom": 0.14, "unenhanced_sommerfeld_coefficient_mJ_per_K2_per_mol_of_atoms": 0.33, "density_g_per_cm3": 8.13, "volume_Å3_per_atom": 18.41, "magnetic_order": "ferromagnetic", "kind_of_order_is_decided_in_this_method": false, "net_moment_μB_per_formula_unit": 6.0, "formation_energy_with_spin_orbit_eV_per_atom": -2.59, "band_gap_with_spin_orbit_eV": 0.0, "states_at_fermi_level_with_spin_orbit_per_eV_per_atom": 0.39, "dimensions_of_bonding": 3, "is_polar": false, "nearest_neighbours_Å": {"Am–O": 2.39, "Rb–O": 2.95}, "neighbours": {"Rb": "6 O at 2.95 Å [RbO₆ trigonal prism]", "Am": "6 O at 2.39 Å [AmO₆ octahedron, angles 81 to 99°]", "O": "3 Am at 2.39 Å and 3 Rb at 2.95 Å"}, "shortest_distances_of_other_pairs_Å": {"Rb–Rb": 3.63, "Am–Am": 3.63, "Rb–Am": 3.85}, "lowest_mixture_of_other_formulas": [{"formula": "Rb2Am3O6", "space_group": "C2/m", "share_of_atoms": 0.917, "formation_energy_eV_per_atom": -2.704, "structure_is_by_analogy": true}, {"formula": "Rb", "share_of_atoms": 0.083}], "energy_above_that_mixture_meV_per_atom": -64}, "structure": {"cell": {"a": 3.627, "c": 12.93}, "sites": [["Rb", "2c", "1/3", "2/3", 0.25], ["Am", "2a", 0, 0, 0], ["O", "4f", "1/3", "2/3", 0.5888]], "relaxed_in": "r²SCAN", "before_relaxation": {"source": "a guess, made by putting other elements into another crystal's structure, with its cell estimated from like compounds, by learned potentials and a fit to DFT's volumes", "space_group": "P6_3/mmc", "cell": {"a": 3.592, "c": 13.152}, "sites": [["Rb", "2c", "1/3", "2/3", 0.25], ["Am", "2a", 0, 0, 0], ["O", "4f", "1/3", "2/3", 0.5895]]}}, "notes_on_the_results": {"notes": ["The states at the Fermi level are averaged over about 0.1 eV. Its bands overlap so little that this average may be what gives it most of them, so they and the Sommerfeld coefficient are only rough.", "Through its 6 O, Am shares edges with 6 Am. That count leaves out Rb.", "Another structure of this formula, one built by analogy with a form of RbSmO₂, in space group R-3m, is level with the crystal, and has nearly the same volume.", "The relaxed crystal is itself among the listed phases, one built by analogy with a form of CsSmO₂.", "The magnetic order is undecided, since the lowest states are too close to rank with confidence.", "Any gap is under 0.05 eV, as the valence and conduction bands touch or nearly do. They are at most 0.02 eV apart. r²SCAN puts the filled 5f levels of americium too high and the empty ones too low, which can close a gap, and then makes its magnetic order unreliable. Such salts are usually insulators, so the real crystal may well have a gap.", "With spin–orbit coupling it has no gap, as the valence and conduction bands, of both spins together, overlap by at least 0.20 eV."]}, "run_times": {"relaxation_and_ground_state": ["r²SCAN single point, 8 runs (spin-polarised): from 23 s (8 atoms, 192 k-points, light settings) to 91 s (16 atoms, 96 k-points, light settings) on 4 vCPUs (Intel Xeon), summing to 7.4 min.", "r²SCAN single point, 5 runs (spin-polarised): from 18 s (8 atoms, 784 k-points) to 43 s (16 atoms, 392 k-points) on 16 vCPUs (Intel Xeon), summing to 2.8 min.", "r²SCAN relaxation (8 atoms, 363 k-points, spin-polarised, 5 steps): 59 s on 16 vCPUs (Intel Xeon).", "r²SCAN single point with band energies, 2 runs (8 atoms, 784 k-points, spin-polarised): 25 s (bands at 126 k-points) and 51 s (bands at 410 k-points) on 16 vCPUs (Intel Xeon).", "r²SCAN single point with band energies, 2 runs (8 atoms, 784 k-points, spin-polarised): 69 s (bands at 1 k-point) and 89 s (bands at 12 k-points) on 4 vCPUs (Intel Xeon).", "r²SCAN single point with density of states (8 atoms, 192 k-points, 1,536-point k-mesh for the density of states, spin-polarised): 16 s on 16 vCPUs (Intel Xeon).", "r²SCAN+SOC single point with density of states (8 atoms, 192 k-points, 1,536-point k-mesh for the density of states): 2.5 min on 16 vCPUs (Intel Xeon).", "r²SCAN+SOC single point with band energies (8 atoms, 192 k-points, bands at 10 k-points): 75 s on 16 vCPUs (Intel Xeon).", "Together these used 3.1 vCPU-hours."]}}